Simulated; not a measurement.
{"formula": "Mn3Sn", "space_group": "P6_3/mmc", "property": "surface energy and work function", "of": {"face": "(1 0 -1 0)", "terminations": ["MnSn, with 2 Mn at 0.86 Å beneath it as cut", "MnSn, with 2 Mn at 0.87 Å beneath it as cut"]}, "method": {"name": "r²SCAN on a slab", "program": "dft", "known_error": "In our r²SCAN tests on four faces of Fe and Ni, work functions were 0.25 to 1.0 eV too low, and Fe's mean surface energy matched measurement; other magnets' are untested."}, "notes": ["The slab was started in the crystal's magnetic order, and no other was tried at the face.", "The surface stress is rough: in our test on one face of a metal, it went from 0.8 to 1.9 N/m with the mesh and the thickness.", "The moments are sizes, for each element's outermost atoms, however deep those lie. Each is within a sphere whose radius is about 0.4 of its atom's shortest bond, so a change in that bond at the face changes the value by that alone.", "The cut breaks 30.3 Mn–Sn (2.84 to 2.89 Å) and 15.1 Mn–Mn (2.94 to 2.97 Å) bonds per nm², for the two new faces together.", "The slab's two sides differ, so its energy and stress are their means, and any pair of numbers is in the order of the terminations.", "The slab is bare and stoichiometric. A learned potential (PET-OMat) chose its cut and starting positions, from which r²SCAN relaxed it, with its middle held. A reconstruction may have been missed, and no other thickness was tried.", "The values leave out spin–orbit coupling.", "The remaining notes are on the crystal's structure and ground state.", "A real form can lie above another if it is made at high pressure or temperature. DFT can also misrank two forms, as r²SCAN puts rutile above anatase, and hcp Co above bcc.", "r²SCAN can give a metal moments that are too large, or that the real one lacks, and can choose the wrong order.", "r²SCAN's large moments on Mn made several metals' volumes over 5% too large in our tests."], "caution": "The crystal's structure or ground state is in some doubt; see the notes after the results.", "structure": {"cell": {"a": 5.743, "c": 4.621}, "sites": [["Mn", "6h", 0.8381, 0.6762, 0.25], ["Sn", "2c", "1/3", "2/3", 0.25]], "relaxed_in": "r²SCAN", "starting_structure": "a measured one from the Crystallography Open Database", "slab": {"atoms": 32, "thickness_A": 20.0, "surface_cell": {"a": 4.62, "b": 5.72, "gamma": 90.0}}}, "values": {"mean_surface_energy_J_per_m2": 1.04, "work_function_eV": [4.41, 4.2], "mean_tensile_surface_stress_averaged_over_directions_N_per_m": 0.7, "outer_atoms_move_out_from_slab_middle_A": [{"Sn": 0.09, "Mn": -0.3}, {"Mn": 0.01, "Sn": 0.09}], "moment_within_spheres_of_topmost_atoms_μB": [{"Mn": 3.88}, {"Mn": 4.12}], "their_moment_within_spheres_in_the_crystal_μB": [{"Mn": 3.9}, {"Mn": 3.74}]}, "ground_state": {"method": "r²SCAN", "program": "dft", "energy_above_hull_meV_per_atom": 17, "magnetic_order": "antiferromagnetic"}, "notes_on_the_results": {"notes": ["The remaining notes are on the crystal's structure and ground state.", "The crystal lies 17 meV per atom above another structure of this formula, one built by analogy with a form of Ni₃Sn, in space group Pm-3m.", "A non-collinear magnetic order, of which none was calculated, is likely to be lower.", "In its magnetic order, a distortion strains the crystal by up to 0.4% and shifts atoms by up to 0.04 Å, which is averaged out in the structure that is given."]}, "run_times": {"this_property": ["The learned potential PET-OMat, first guess at the structure, which DFT may not use (16 atoms): 10 s on 4 vCPUs (AMD EPYC).", "The learned potential PET-OMat, screening and relaxations of candidate slabs, 3 runs (at most 96 atoms): from 36 s (1 face) to 3.1 min (10 faces) on 16 vCPUs (AMD EPYC), summing to 4.5 min.", "r²SCAN relaxation in a fixed cell, 3 runs (spin-polarised, cell with vacuum): from 34 min (32 atoms, 56 k-points, 6 steps) to 5.2 h (64 atoms, 20 k-points, 5 steps) on 16 vCPUs, summing to 6.4 h.", "r²SCAN single point, 5 runs (spin-polarised): from 2.6 min (16 atoms, 900 k-points) to 28 min (48 atoms, 60 k-points, cell with vacuum) on 16 vCPUs, summing to 79 min.", "r²SCAN single point (64 atoms, 40 k-points, spin-polarised, cell with vacuum): 41 min on 32 vCPUs (AMD EPYC).", "Together these used 147 vCPU-hours.", "These runs were for 3 cuts of its faces together."]}}